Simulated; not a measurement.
{"formula": "ZnAl2Te2Se2", "space_group": "P1", "property": "orbital make-up of the electronic states", "method": {"name": "r²SCAN+rVV10, with Löwdin's projections of the states", "program": "our DFT code", "known_error": "In our tests on 61 crystals, our DFT code and VASP agreed within 0.05 eV on a centre and 1 point on a share nine times in ten, but another choice of orbitals often changes a share by 10 to 60% of itself, and typically moves a centre by 0.1 eV, or by 0.3 for an early metal's d and 0.7 for a metal's p."}, "notes": ["Our DFT code projects the states on free atoms' orbitals, made orthogonal by Löwdin's method, and our own script averages over energy, so counts and shares are approximate.", "A shell's centre is the mean energy of the middle 80% of its filled states, over all its element's atoms, and its marks are the means around their 10% and 90% points. Its count includes its share of the bonds, so a formally empty shell has one too.", "In our tests against measurement (in arXiv:1505.05245 and arXiv:2007.11150), r²SCAN put the d states of Zn and Cd 1.6 to 3.2 eV too high.", "Energies are from the valence-band top, and states are counted down to −17 eV. A shell may have gaps between its marks, so its centre is a mean and needn't be a level. Weight in a distant band can pull a mark far out, and the centre too.", "The shares of the highest filled and the lowest empty state are means over any states that are degenerate with them. Those within 0.3 eV can differ, since a flatter band nearby can outweigh that state.", "These states are calculated without spin–orbit coupling, which would split Se 4p and Te 5p.", "The remaining notes are on the crystal's structure and ground state.", "The gap in r²SCAN+rVV10 is typically 20 to 30% too narrow, by our tests.", "With spin–orbit coupling a gap in r²SCAN+rVV10 is usually too narrow, so it needn't be nearer the real one than the gap without."], "caution": "Some of these results are doubtful; see the notes after them.", "values": {"filled_shells": {"Zn 3d": {"electrons_per_atom": 10.0, "centre_eV": -6.64, "lower_mark_eV": -6.7, "upper_mark_eV": -6.4}, "Al 3p": {"electrons_per_atom": 1.7, "centre_eV": null, "lower_mark_eV": null, "upper_mark_eV": -1.5}, "Te 5s": {"electrons_per_atom": 1.7, "centre_eV": -10.68, "lower_mark_eV": -11.1, "upper_mark_eV": -6.3}, "Te 5p": {"electrons_per_atom": 4.6, "centre_eV": -2.05, "lower_mark_eV": -4.8, "upper_mark_eV": -0.4}, "Se 4p": {"electrons_per_atom": 4.7, "centre_eV": -2.73, "lower_mark_eV": -5.3, "upper_mark_eV": -0.9}}, "shares_within_0.3_eV_of_the_valence_band_top_percent": {"Te 5p": 70, "Se 4p": 20, "Al 3p": 4, "Te 5s": 2, "Zn 3d": 1, "the rest": 4}, "shares_within_0.3_eV_of_the_conduction_band_bottom_percent": {"Al 3p": 31, "Te 5p": 9, "Se 4p": 7, "Te 5s": 5, "the rest": 48}, "shares_of_the_highest_filled_state_percent": {"Te 5p": 73, "Se 4p": 18, "Al 3p": 3, "Te 5s": 1, "Zn 3d": 1, "the rest": 4}, "shares_of_the_lowest_empty_state_percent": {"Te 5s": 9, "Te 5p": 9, "Se 4p": 8, "Al 3p": 1, "the rest": 73}}, "structure": {"cell": {"a": 5.733, "b": 5.808, "c": 6.93, "alpha": 113.56, "beta": 114.03, "gamma": 90.07}, "sites": [["Zn", "1a", 0, 0, 0], ["Al", "1a", 0.502, 0.4652, 0.0053], ["Al", "1a", 0.726, 0.2356, 0.5032], ["Te", "1a", 0.1307, 0.6093, 0.7305], ["Te", "1a", 0.8967, 0.8536, 0.275], ["Se", "1a", 0.3724, 0.3689, 0.259], ["Se", "1a", 0.6094, 0.1067, 0.7481]], "relaxed_in": "r²SCAN+rVV10", "starting_structure": "a calculated one from the Open Quantum Materials Database"}, "ground_state": {"method": "r²SCAN+rVV10", "program": "our DFT code", "energy_above_hull_meV_per_atom": 17, "magnetic_order": "none"}, "notes_on_the_results": {"notes": ["Part of Al 3p lies far down, among the s bands, which pull its lower mark down to −12.6 eV, and can pull its centre too, which comes out at −5.19 eV, so neither is given as a value.", "The rest of the states lies in shells that aren't named, such as most elements' outer s, or in no orbital, as between the atoms. At the conduction-band bottom it is so large that the named shells are a poor description. Most metals' empty p shells aren't projected on, so their neighbours' counts and shares take in part of that weight."]}, "run_times": {"this_property": ["Our DFT code, r²SCAN+rVV10 single point with density of states (7 atoms, 5×5×5 k-mesh, 1,210-point k-mesh for the density of states): 41 s on 16 vCPUs (AMD EPYC)."]}}